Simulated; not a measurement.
{"formula": "CaFeO2Cl", "space_group": "C2/m", "property": "magnetic ordering temperature, exchange couplings and magnons", "method": {"name": "r²SCAN linear response, with a classical Monte Carlo", "program": "The DFT code and UppASD 6.0.2"}, "notes": ["These values belong to the calculated collinear order, which may well not be the real one, and another order would have others.", "The spins are turned slightly, with all the electrons free to relax, and the energy is mapped on E = −Σ J e·e over pairs of unit vectors, so a positive J favours parallel spins.", "The response leaves out the U with which the crystal was relaxed.", "The model leaves out anisotropy, which can hold a collinear order against a small gain.", "The Curie–Weiss temperature is much rougher than an ordering temperature, and can have the wrong sign where couplings compete.", "A coupling's neighbours are the number of such pairs that an atom of its first site has, on average.", "With the same couplings, quantum spins S would have mean-field and Curie–Weiss temperatures (S + 1)/S times as large as these classical ones.", "An element's sites are numbered as they come in the structure.", "The remaining notes are on the crystal's structure and ground state.", "In our tests on oxides, the gap in r²SCAN with a U missed measured ones by 0.5 eV on average, and was about as often too wide as too narrow.", "r²SCAN+U can choose the wrong magnetic order, or give one to a crystal that really has none."], "caution": "Some of these results are doubtful; see the notes after them.", "values": {"neel_temperature_K": null, "mean_field_temperature_K": 601, "curie_weiss_temperature_K": -607, "model_keeps_the_order": false, "magnon_bandwidth_meV": null, "mean_spins_with_what_they_induce_μB": {"Fe": 4.81}, "chief_couplings": [{"pair": "Fe–Fe", "distance_Å": 2.75, "neighbours": 1, "spins": "opposed", "J_meV": -42.4}, {"pair": "Fe–Fe", "distance_Å": 2.97, "neighbours": 1, "spins": "parallel", "J_meV": 3.2}, {"pair": "Fe–Fe", "distance_Å": 2.97, "neighbours": 1, "spins": "opposed", "J_meV": 2.3}, {"pair": "Fe–Fe", "distance_Å": 3.82, "neighbours": 2, "spins": "opposed", "J_meV": -58.2}, {"pair": "Fe–Fe", "distance_Å": 4.71, "neighbours": 2, "spins": "parallel", "J_meV": -1.5}]}, "structure": {"cell": {"a": 10.04, "b": 3.821, "c": 8.719, "beta": 103.37}, "sites": [["Ca", "4i", 0.1091, 0, 0.2932], ["Fe", "4i", 0.3632, 0, 1.0006], ["O", "4i", 0.1827, 0, 0.0536], ["O", "4i", 0.4754, 0, 0.8369], ["Cl", "4i", 0.1642, 0, 0.6256]], "relaxed_in": "r²SCAN+U (U = 2.5 eV on Fe)", "starting_structure": "a measured one from the Crystallography Open Database"}, "measured": ["The measured magnetic order is antiferromagnetic, by magnetometry, on single crystals (Rendenbach et al., Zeitschrift für Naturforschung B, 2020).", "A real order can be non-collinear, or repeat over a longer distance than any of the few arrangements that are calculated."], "ground_state": {"method": "r²SCAN+U", "program": "dft", "energy_above_hull_meV_per_atom": 0, "magnetic_order": "antiferromagnetic"}, "notes_on_the_results": {"notes": ["In this calculation it is an insulator. The moment on O1 (0.14 μB) counts as induced, and not as a spin. Induced moments are by Hirshfeld's partitioning.", "All of one atom's couplings add up to: Fe +156 meV. In such a sum each counts as positive where it favours this order. The model fades them out between 7 and 14 Å, and each sum is of the faded ones, though the chief couplings are given whole. In the model, parallel spins lie 156 meV per spin above this order, with the structure held.", "Cooled in UppASD, the model ends in a spiral or canted state, 0.11 meV per spin below this order. That gain is 0.1% of the cooled state's energy. In that state the Fe–Fe pairs at 2.97 Å that are opposed in this order have a mean cosine of 0.00, and the Fe–Fe pairs at 2.97 Å that are parallel in this order have a mean cosine of 0.00.", "In a classical Monte Carlo (UppASD) the cooled state orders at 39 K, against 601 K in mean field. Since that state isn't the collinear order that was calculated, only the mean-field figure, which is nearly the same for both, is given as a value. Its couplings of over a twentieth of the strongest join the spins only into chains. The Monte Carlo's figure then rests on what little holds the order together, and on the shape of the sample that was simulated, so it isn't given as a value. Whether and where the real crystal orders would also depend on quantum fluctuations and on the anisotropy, which is left out.", "The response is on a k-mesh of 72 points, with a smearing of 0.05 eV.", "For Cr, Mn, Fe and Ni, r²SCAN's couplings are usually too strong (judging by Alaei et al., arXiv:2504.15764). Classical spins order too low, which partly hides that in the temperature."]}, "run_times": {"this_property": ["r²SCAN single point (20 atoms, 60 k-points, spin-polarised, light settings): 12 s on 16 vCPUs (AMD EPYC).", "r²SCAN single point with exchange couplings (20 atoms, 72 k-points, spin-polarised): 2.5 min on 16 vCPUs (Intel Xeon).", "UppASD, classical Heisenberg Monte Carlo temperature scan with the model's ground state and spin waves (4 spins and 284 couplings per cell, supercells of some thousands of spins): 4.1 min on 2 vCPUs (AMD EPYC).", "Together these used 51 vCPU-minutes."]}}